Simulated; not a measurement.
{"formula": "CaO", "space_group": "Fm-3m", "property": "a first look at the mean thermal expansion and, from orthorhombic up, each axis's", "method": {"name": "quasi-harmonic phonons in a learned potential, starting from the crystal as relaxed in r²SCAN", "program": "the learned potential PET-OMat", "settings": {"potential": "PET-OMat"}, "run_in": "PET-OMat", "by_quantity": ["bulk modulus: PET-OMat, Reuss's bound at 300 K, on a structure that the potential relaxed and DFT didn't", "Grüneisen parameter, linear thermal expansion: PET-OMat, quasi-harmonic to first order, on a structure that the potential relaxed and DFT didn't, at 300 K", "heat capacity: PET-OMat, quasi-harmonic to first order, at constant pressure, on a structure that the potential relaxed and DFT didn't, at 300 K", "mean linear thermal expansion: PET-OMat, quasi-harmonic to first order, on a structure that the potential relaxed and DFT didn't"], "in_general": "The potential, not DFT, relaxes the crystal, whose phonons are calculated with it pulled and pushed. Grüneisen's relation gives the expansion, at the volume of 0 K. A potential's phonons can change erratically with strain. Which axis expands most is often wrong. The potential gives the forces and stresses. Our own scripts relax the crystal and take its compliance and force constants by finite differences, phonopy interpolates those, and the scripts sum over the modes.", "caveats": ["This first-order formula was chosen here over the full quasi-harmonic one because it matched measured expansions better, and this crystal may have been among those compared."]}, "notes": ["Thermal expansion, quasi-harmonic to first order, in the learned potential PET-OMat, which learned PBE. The potential itself relaxed the crystal, to 14.17 Å³ per atom, and every value here is for that structure, which DFT didn't relax. The phonons are on a dense mesh, with the crystal pulled and pushed a little. It leaves out electrons, spins, defects, melting and other changes of phase, and any anharmonicity beyond the modes' shift with strain."], "values": {"mean_linear_thermal_expansion_at_300_K_by_a_learned_potential_in_10⁻⁶/K": 12.3, "mean_linear_thermal_expansion_from_300_to_1000_K_by_a_learned_potential_in_10⁻⁶/K": 13.6, "mean_Grüneisen_parameter_at_300_K_by_a_learned_potential": 1.51, "thermal_pressure_coefficient_at_300_K_by_a_learned_potential_in_MPa/K": 3.77, "Reuss_bulk_modulus_at_300_K_by_a_learned_potential_in_GPa": "99.8 (and 105.7 at 0 K without vibrations)", "heat_capacity_at_constant_pressure_at_300_K_by_a_learned_potential_in_J/(K·mol_of_atoms)": 21.8, "thermal_expansion_along_a_at_300_K_by_a_learned_potential_in_10⁻⁶/K": 12.3, "thermal_expansion_along_b_at_300_K_by_a_learned_potential_in_10⁻⁶/K": 12.3, "thermal_expansion_along_c_at_300_K_by_a_learned_potential_in_10⁻⁶/K": 12.3}, "structure": {"cell": {"a": 4.795}, "sites": [["Ca", "4a", 0, 0, 0], ["O", "4b", 0.5, 0.5, 0.5]], "relaxed_in": "r²SCAN", "starting_structure": "a measured one from the Crystallography Open Database"}, "notes_on_the_results": {"notes": ["At 300 K the mean linear coefficient is 12.3 × 10⁻⁶/K. The mean coefficient is 5.1 at 100 K, 10.4 at 200 K, 13.1 at 400 K, 13.5 at 500 K, 13.8 at 700 K, 14.0 at 1000 K and 14.1 at 1300 K, and averages 13.6 from 300 to 1000 K. The modes and the stiffness are kept as at 0 K, so a real crystal's coefficient usually rises further when hot.", "At 300 K the coefficient is the mean Grüneisen parameter, 1.51, times the heat capacity, 2.49 J/(K cm³), over three times the bulk modulus, 102.4 GPa by Reuss's bound, all at the volume that zero-point motion gives at 0 K. The first two multiply to the thermal pressure coefficient, by which the pressure rises at fixed volume: 3.77 MPa/K.", "The lowest third of the modes, at 175 cm⁻¹ on average and with 92% of their kinetic energy on Ca, have a Grüneisen parameter of 1.30, and add 3.8 × 10⁻⁶/K to the mean coefficient. For the middle third (276 cm⁻¹, 60% on O) those are 1.97 and 5.4, and for the highest (372 cm⁻¹, 82% on O) 1.27 and 3.1.", "Zero-point motion changes the static crystal's volume by +0.82%, and warming to 300 K by a further +0.64%. That takes the bulk modulus from the static crystal's 105.7 GPa to 99.8. The heat capacity at 300 K is 21.4 J/(K·mol of atoms) at constant volume, and 21.8 at constant pressure."]}, "run_times": {"this_calculation": ["The learned potential PET-OMat, relaxation (2 atoms): 8 s on 4 vCPUs (AMD EPYC).", "The learned potential PET-OMat, relaxation, and quasi-harmonic phonons in supercells (2-atom unit cell): 34 s on 4 vCPUs (AMD EPYC).", "Together these used 2.8 vCPU-minutes."]}}